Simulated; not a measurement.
{"formula": "Ti2Rh9Sn", "space_group": "P4/mmm", "property": "optical response and colour of a metal", "method": {"name": "r²SCAN", "program": "dft", "known_error": "In our tests on 21 metals, its reflectance near 633 nm missed the measured one by 4 percentage points in the median, but by 19 to 28 in copper, TiN and AuAl₂, and in an earlier test by 38 in VN."}, "notes": ["The spectrum is that of independent particles, without local fields or spin–orbit coupling. The free electrons' damping isn't calculated, but taken as 0.1 eV. The transitions between bands are smeared by 0.1 eV, and their lifetimes, which would smooth peaks and dips, are left out.", "A reflectance is a flat surface's at normal incidence, and the colour is that of its mirror reflection in daylight. They and ε are means over polarisations. The film is free-standing and has that mean ε, and the sunlight is AM1.5G. The sphere is far smaller than the wavelength, and a value for a range is a mean over photon energy. The dip is the lowest clear local minimum from 390 to 750 nm, and its place is only rough.", "The lowest plasmon is taken as the first energy at which ε₁ rises through zero with an ε₂ under 2, or under 5 if that zero is sharp. The strongest peak of energy loss can lie far higher. Over 8 eV ε₁ often grazes zero, so the plasmon can be many eV wide, and another zero could have counted. Its energy hasn't been tested against measurement."], "values": {"unscreened_plasma_energy_of_free_electrons_eV": 4.52, "least_unscreened_plasma_energy_over_polarisations_eV": 3.52, "polarisation_of_plasmon_and_onset": "across c", "lowest_plasmon_eV": 21.67, "interband_onset_eV": null, "reflectance_percent": {"450 nm": 66, "550 nm": 65, "633 nm": 67, "650 nm": 67}, "permittivity_at_633_nm": {"ε1": -7.0, "ε2": 38}, "dip_in_reflectance": {"wavelength_nm": 580, "reflectance_percent": 64}, "interband_ε2": {"0.5 eV": 71, "0.75 eV": 62, "1 eV": 66, "1.25 eV": 54, "1.5 eV": 44, "2 eV": 36, "3 eV": 26, "5 eV": 6.9}, "plasmonic_quality_−ε1/ε2_at_633_nm": 0.18, "colour_CIELAB": {"L*": 84, "a*": 1, "b*": -1, "C*": 2}, "sunlight_absorbed_by_an_opaque_piece_percent": 32, "daylight_through_a_10_nm_film_percent": 11, "width_of_hyperbolic_range_eV": 0.0, "absorption_of_a_small_sphere_in_water_um2_per_um3": {"400 to 700 nm": 7.9, "700 to 1350 nm": 2.8}, "mean_interband_ε2_from_800_to_2500_nm": 59}, "structure": {"cell": {"a": 3.855, "c": 11.58}, "sites": [["Ti", "2g", 0, 0, 0.3329], ["Rh", "1c", 0.5, 0.5, 0], ["Rh", "2e", 0, 0.5, 0.5], ["Rh", "2h", 0.5, 0.5, 0.3375], ["Rh", "4i", 0, 0.5, 0.1755], ["Sn", "1a", 0, 0, 0]], "relaxed_in": "r²SCAN", "starting_structure": "a guess, made by putting other elements into another crystal's structure, and relaxing or resizing it with learned potentials"}, "ground_state": {"method": "r²SCAN", "program": "dft", "energy_above_hull_meV_per_atom": 0, "magnetic_order": "none"}, "notes_on_the_results": {"notes": ["The free electrons' plasma energy is 4.52 eV (4.9 across c and 3.5 along c). The plasmon is given for light polarised across c, where the crystal conducts best. That polarisation's ε₁ first rises through zero at 0.71 eV, but with an ε₂ of 56 that is too damped to count as a plasmon. The lowest zero that is sharp, or has little loss, is the plasmon at 21.67 eV.", "For light polarised across c, the ε₂ of the transitions between bands is already over 1 at 0.3 eV, the lowest energy that is looked at, so no onset is given. A clear window, in which it stays under 1 just above the plasmon, is looked for only where the plasmon lies under 5 eV.", "The absorption of a small sphere of it in water has no strong, clear peak between 0.5 and 5 eV, but rises to 71 μm² per μm³ by 5 eV. The sphere's plasmon needs ε₁ near −3.5 and a small ε₂.", "From 1.64 eV to 1.74 eV, ε₁ is negative for one polarisation and positive for another, and that is the widest of several such stretches. But to count as hyperbolic it has to be larger in size than ε₂ in both, and no such range is 0.05 eV wide. Within that stretch it comes nearest at 1.68 eV, where ε is 0.42 + 43i across c and −1.5 + 47i along c."]}, "run_times": {"this_property": ["r²SCAN single point with independent-particle optics (12 atoms, 384 k-points, 192-point k-mesh for the optics, 208 bands, k·p interpolation between the k-points): 1.9 min on 4 vCPUs (AMD EPYC)."]}}